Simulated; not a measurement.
{"formula": "Tl2OsBr2Cl4", "space_group": "C2/m", "property": "a calculation that gave no result", "of": {"calculation": "magnetocrystalline anisotropy", "settings": {"functional": "r2SCAN", "self-consistent": false}}, "method": {"name": "magnetocrystalline anisotropy, for the crystal as relaxed in r²SCAN+rVV10", "program": "dft"}, "notes": ["The remaining notes are on the crystal's structure and ground state.", "Without a U, the gap in r²SCAN+rVV10 of a compound with moments on an open d shell can be several times too narrow.", "The magnetic orders were compared without spin–orbit coupling, which is strong on Os, and can change which is lowest.", "r²SCAN+rVV10 can choose the wrong magnetic order, or give one to a crystal that really has none."], "structure": {"cell": {"a": 10.057, "b": 10.277, "c": 6.854, "beta": 137.26}, "sites": [["Tl", "4h", 0, 0.2472, 0.5], ["Os", "2a", 0, 0, 0], ["Br", "4g", 0, 0.243, 0], ["Cl", "4i", 0.2227, 0, 0.4919], ["Cl", "4i", 0.2586, 0, 0.0511]], "relaxed_in": "r²SCAN+rVV10", "starting_structure": "a calculated one from the Alexandria database"}, "ground_state": {"method": "r²SCAN+rVV10", "program": "dft", "energy_above_hull_meV_per_atom": 3, "magnetic_order": "antiferromagnetic"}, "notes_on_the_results": {"notes": ["The anisotropy is not settled, since second variation couldn't be solved, and self-consistent runs alone aren't made for an order of so low a symmetry. The finest k-mesh has 32 points, with a smearing of 0.05 eV."]}, "run_times": {"this_calculation": ["r²SCAN single point with force-theorem magnetic anisotropy, stopped by an error (18 atoms, 32 k-points, spin-polarised): 92 s on 16 vCPUs (Intel Xeon).", "r²SCAN single point (18 atoms, 32 k-points, spin-polarised): 36 s on 16 vCPUs (Intel Xeon).", "pymatgen, Ewald sums of magnetic dipoles: 1 s on 4 vCPUs (Intel Xeon).", "Together these used 34 vCPU-minutes."]}}